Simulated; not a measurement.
{"formula": "RbLaSnS4", "space_group": "P2_1/m", "property": "phonon spectrum", "method": {"name": "harmonic phonons by finite displacements in r²SCAN+rVV10", "program": "Our DFT code for the forces and phonopy 4.13 for the interpolation, with our own scripts for the force constants and sums", "known_error": "In our tests of r²SCAN, 11 of 136 crystals with a measured structure had an imaginary mode, and in 7 crystals whose lowest mode was at 20i to 73i cm⁻¹, VASP's lay within 9 cm⁻¹ of it."}, "notes": ["The force constants are from frozen waves at 8 distinct wavevectors, on a superlattice that is at least 13 Å across.", "The LO–TO splitting is from Born charges and ε∞ found by perturbation theory in our DFT code with r²SCAN.", "The optical frequencies at Γ are without the shift of the longitudinal modes.", "The zone's boundary is listed only where a wave doubles the cell.", "The dispersion's lines are in the reciprocal axes of the conventional cell, and run from Γ up to the wave that doubles the primitive cell. A point with * is interpolated, which is least sure for the lowest branches, and can make a real mode imaginary. At ζ = 0 the longitudinal modes have their shift for that direction.", "A negative frequency is an imaginary one.", "Wavevectors q are in the reciprocal axes of the conventional cell.", "The values leave out spin–orbit coupling.", "The remaining notes are on the crystal's structure and ground state.", "The gap in r²SCAN+rVV10 is typically 20 to 30% too narrow, by our tests."], "caution": "Some of these results are doubtful; see the notes after them.", "values": {"has_imaginary_modes": true, "most_imaginary_frequency_cm-1": -73, "most_imaginary_at": "Γ", "highest_frequency_cm-1": 402, "optical_frequencies_at_gamma_cm-1": [-73, 47, 51, 52, 54, 58, 68, 72, 72, 80, 94, 96, 97, 100, 104, 112, 136, 137, 139, 153, 159, 165, 174, 176, 189, 193, 199, 218, 221, 235, 252, 342, 344, 361, 365, 369, 374, 385, 386], "highest_longitudinal_frequency_at_gamma_cm-1": 402, "frequencies_at_zone_boundary_cm-1": {"q = (0, 0, 1/2)": [-73, 20, 27, 40, 44, 47, 51, 57, 62, 69, 69, 79, 85, 89, 95, 98, 100, 105, 111, 135, 137, 138, 155, 156, 168, 174, 176, 188, 193, 199, 223, 232, 235, 257, 342, 343, 361, 365, 369, 382, 388, 391], "q = (1/2, 0, 1/2)": [-68, -38, 29, 33, 39, 46, 62, 67, 68, 68, 77, 80, 85, 89, 94, 99, 105, 108, 111, 117, 119, 149, 158, 168, 170, 171, 176, 186, 204, 211, 217, 226, 244, 260, 342, 343, 362, 362, 371, 372, 387, 401], "q = (1/2, 0, 0)": [-68, -38, 44, 45, 51, 51, 56, 58, 60, 64, 76, 83, 84, 85, 91, 103, 106, 109, 111, 116, 119, 149, 156, 165, 170, 171, 180, 188, 202, 204, 214, 233, 247, 264, 342, 343, 362, 362, 371, 372, 392, 395], "q = (0, 1/2, 0)": [10, 10, 39, 39, 52, 52, 57, 57, 65, 65, 72, 72, 89, 89, 96, 96, 104, 104, 129, 129, 139, 139, 156, 156, 184, 184, 192, 192, 199, 199, 219, 219, 230, 230, 355, 355, 365, 365, 374, 374, 382, 382], "q = (0, 1/2, 1/2)": [15, 15, 44, 44, 55, 55, 62, 62, 64, 64, 72, 72, 86, 86, 94, 94, 103, 103, 127, 127, 138, 138, 156, 156, 188, 188, 192, 192, 199, 199, 219, 219, 228, 228, 355, 355, 365, 365, 374, 374, 384, 384], "q = (1/2, 1/2, 1/2)": [38, 38, 45, 45, 55, 55, 60, 60, 64, 64, 71, 71, 90, 90, 94, 94, 107, 107, 115, 115, 132, 132, 170, 170, 183, 183, 192, 192, 203, 203, 214, 214, 234, 234, 354, 354, 367, 367, 368, 368, 387, 387], "q = (1/2, 1/2, 0)": [39, 39, 48, 48, 51, 51, 61, 61, 68, 68, 72, 72, 86, 86, 91, 91, 107, 107, 117, 117, 133, 133, 170, 170, 179, 179, 191, 191, 204, 204, 216, 216, 235, 235, 354, 354, 366, 366, 369, 369, 386, 386]}, "dispersion_cm-1": {"(ζ, 0, 0)": {"ζ = 0": [-73, 0, 0, 0, 47, 51, 52, 54, 60, 68, 72, 72, 80, 94, 96, 97, 101, 105, 112, 137, 139, 143, 153, 162, 165, 174, 176, 189, 199, 217, 221, 235, 240, 268, 342, 344, 361, 365, 369, 375, 386, 397], "ζ = 1/4*": [-71, -25, 27, 42, 45, 49, 55, 57, 62, 68, 70, 75, 80, 92, 93, 98, 103, 107, 111, 127, 134, 143, 154, 162, 173, 173, 175, 189, 201, 209, 217, 234, 244, 267, 342, 343, 361, 363, 370, 374, 388, 397], "ζ = 1/2": [-68, -38, 44, 45, 51, 51, 56, 58, 60, 64, 76, 83, 84, 85, 91, 103, 106, 109, 111, 116, 119, 149, 156, 165, 170, 171, 180, 188, 202, 204, 214, 233, 247, 264, 342, 343, 362, 362, 371, 372, 392, 395]}, "(0, ζ, 0)": {"ζ = 0": [-39, 0, 0, 0, 47, 51, 54, 56, 58, 68, 72, 72, 80, 94, 96, 97, 101, 104, 114, 136, 137, 139, 154, 159, 165, 176, 189, 193, 199, 207, 218, 221, 235, 252, 344, 361, 362, 365, 369, 374, 385, 386], "ζ = 1/4*": [-20, 20, 22, 39, 50, 54, 55, 57, 62, 63, 72, 74, 75, 95, 96, 97, 101, 104, 118, 131, 137, 143, 155, 158, 171, 182, 190, 193, 196, 211, 216, 219, 230, 245, 348, 357, 365, 367, 369, 374, 384, 384], "ζ = 1/2": [10, 10, 39, 39, 52, 52, 57, 57, 65, 65, 72, 72, 89, 89, 96, 96, 104, 104, 129, 129, 139, 139, 156, 156, 184, 184, 192, 192, 199, 199, 219, 219, 230, 230, 355, 355, 365, 365, 374, 374, 382, 382]}, "(0, 0, ζ)": {"ζ = 0": [-73, 0, 0, 0, 47, 51, 52, 54, 58, 68, 72, 72, 80, 94, 97, 100, 101, 112, 113, 136, 137, 139, 153, 159, 165, 174, 176, 189, 193, 199, 221, 232, 235, 258, 342, 344, 361, 365, 369, 382, 386, 393], "ζ = 1/4*": [-73, 13, 17, 29, 45, 49, 53, 56, 58, 69, 70, 76, 80, 94, 97, 98, 100, 109, 111, 135, 137, 138, 155, 157, 166, 174, 176, 189, 193, 199, 222, 232, 235, 257, 342, 343, 361, 365, 369, 382, 387, 392], "ζ = 1/2": [-73, 20, 27, 40, 44, 47, 51, 57, 62, 69, 69, 79, 85, 89, 95, 98, 100, 105, 111, 135, 137, 138, 155, 156, 168, 174, 176, 188, 193, 199, 223, 232, 235, 257, 342, 343, 361, 365, 369, 382, 388, 391]}}, "density_of_states": {"bin_width_cm-1": 25, "percent_of_modes": [2, 8, 16, 11, 8, 6, 7, 9, 7, 5, 1, 0, 0, 2, 11, 5, 0], "percent_imaginary": 2.3}, "mean_frequency_cm-1": null, "zero_point_energy_meV_per_atom": null, "vibrational_entropy_J_per_K_mol_atoms": null, "isochoric_heat_capacity_J_per_K_mol_atoms": null}, "structure": {"cell": {"a": 6.898, "b": 6.849, "c": 9.022, "beta": 107.89}, "sites": [["Rb", "2e", 0.2413, 0.25, 0.4402], ["La", "2e", 0.2705, 0.25, 0.9446], ["Sn", "2e", 0.7255, 0.25, 0.8203], ["S", "2e", 0.9292, 0.25, 0.6535], ["S", "2e", 0.9393, 0.25, 0.0843], ["S", "4f", 0.488, 0.5134, 0.7861]], "relaxed_in": "r²SCAN+rVV10", "starting_structure": "a calculated one from the Alexandria database"}, "ground_state": {"method": "r²SCAN+rVV10", "program": "our DFT code", "energy_above_hull_meV_per_atom": 31, "magnetic_order": "none"}, "notes_on_the_results": {"notes": ["There are imaginary modes at 4 of the 8 wavevectors that were calculated. The lowest calculated mode is 73i cm⁻¹ at Γ. It has 81% of its kinetic energy on S and 19% on La, and moves the atoms mostly along b. S moves furthest. So the crystal would distort at 0 K, unless zero-point motion prevents it. Heat can make such a structure stable, which harmonic phonons can't show.", "The sums over the modes don't count as values, since they need every mode to be real. With every imaginary mode, which is 2.3% of all, taken as a real one of the same size, the sums over the zone give a mean frequency of 168 cm⁻¹, a zero-point energy of 31.2 meV per atom, and at 298 K an entropy of 37.8 and a heat capacity of 23.2 J/(K·mol of atoms). The lowest gap in the spectrum runs from 269 to 342 cm⁻¹."]}, "run_times": {"this_property": ["Our DFT code, r²SCAN+rVV10 single point (14 atoms, 48 k-points): 21 s on 4 vCPUs (Intel Xeon).", "Our DFT code, r²SCAN+rVV10 single point, 109 runs: from 10 s (14 atoms, 48 k-points) to 47 s (28 atoms, 24 k-points) on 16 vCPUs (Intel Xeon), summing to 47 min.", "Our DFT code, r²SCAN DFPT permittivity and Born charges with their ground state (14 atoms, 36 k-points, further k-points of its own for the field's response): 50 s on 16 vCPUs (Intel Xeon).", "phonopy, phonon spectrum and thermal properties from given force constants (14 atoms): 7 s on 4 vCPUs (Intel Xeon).", "phonopy, phonon density of states from given force constants (14 atoms): 2 s on 4 vCPUs (Intel Xeon).", "phonopy, phonon dispersion from given force constants (14 atoms): 1 s on 4 vCPUs (Intel Xeon).", "Together these used 13 vCPU-hours."]}}